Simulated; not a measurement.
{"formula": "Ag2MnAsSe4", "space_group": "I-4", "property": "magnetic ground state among collinear orders", "method": {"name": "r²SCAN+rVV10", "program": "dft", "known_error": "On metals of V to Ni other than oxides and halides in our tests, it told rightly whether a magnet has a net moment or is an antiferromagnet in 82 of 96, made strong magnets' net moments 14% too large on average, and gave moments to 13 of 22 that have no magnetic order. Its competing phases and elements may have used any of our builds. Put on one zero, their energies agreed within 0.13 meV per atom in nine of ten, but about one magnetic run in fifty ended in another state."}, "notes": ["The moments are spins alone, and a site's is that within a sphere whose radius is about 0.4 of its atom's shortest bond.", "The polarisation is averaged over about 0.1 eV.", "Moments that are too large can reverse the polarisation's sign, as they do in iron.", "In our tests, without rVV10, r²SCAN made most magnetic metals' net moments too large, a few by over half. A weak moment can be several times too large, and even a large one may not be real."], "caution": "Some of these results are doubtful; see the notes after them.", "values": {"magnetic_order": "ferromagnetic", "kind_of_order_is_decided_in_this_method": true, "net_moment_μB_per_formula_unit": 4.0, "magnetisation_T": 0.23, "site_moments_μB": {"Mn": 4.07, "Se": -0.08}, "spin_polarisation_at_fermi_level_percent": 21, "list_of_orders": [{"order": "parallel spins", "energy_meV_per_magnetic_atom": 0}, {"order": "spins opposed in 1/4 of the Mn–Mn pairs at 6.03 Å and 1/4 at 7.06 Å", "energy_meV_per_magnetic_atom": 32}, {"order": "spins opposed in half of the Mn–Mn pairs at 6.03 Å and half at 7.06 Å", "energy_meV_per_magnetic_atom": 60}, {"order": "spins opposed in none of the Mn–Mn pairs at 6.03 Å and all at 7.06 Å", "energy_meV_per_magnetic_atom": 117}, {"order": "spins opposed in all of the Mn–Mn pairs at 6.03 Å and half at 7.06 Å", "energy_meV_per_magnetic_atom": 127}]}, "structure": {"cell": {"a": 6.029, "c": 11.267}, "sites": [["Ag", "2a", 0, 0, 0], ["Ag", "2c", 0, 0.5, 0.25], ["Mn", "2b", 0, 0, 0.5], ["As", "2d", 0, 0.5, 0.75], ["Se", "8g", 0.2288, 0.2511, 0.6235]], "relaxed_in": "r²SCAN+rVV10", "starting_structure": "a calculated one from the Alexandria database"}, "ground_state": {"method": "r²SCAN+rVV10", "program": "dft", "energy_above_hull_meV_per_atom": 103}, "notes_on_the_results": {"notes": ["By their coarse meshes of k-points, the list's energies can be several meV off.", "This is the lowest state found from five collinear starts. The list's distances and energies, per Mn, are from rougher runs with fewer k-points, on the structure relaxed from parallel spins. With the two compared states relaxed and with the full k-points, the best other state lies 6.8 meV per Mn higher. The best other state turns over less often than the simplest orders do, as with two layers up and two down, or unevenly, as with one spin in four. Against parallel spins, the lowest of the simplest lies at +22 meV per Mn with the full k-points.", "The best other state, which lay at +32 meV per Mn in the rougher runs, has relaxed into a structure that differs from the ground state's by a strain of up to 3.8% and shifts of up to 0.49 Å. A start with parallel spins that is relaxed from there reaches no clearly lower form.", "The Mn ions lie on a symmetry axis and, by a rough count from the net moment, may have their d level partly filled, and no run started from a Jahn–Teller distortion that alternates from ion to ion. So r²SCAN+rVV10 could have missed a gap that needs such a distortion, or an order of the orbitals or charges.", "The minority spin has a gap of 1.03 eV, with the Fermi level within 0.05 eV of its lower edge.", "The ground state's bands, in r²SCAN+rVV10, touch or overlap only slightly, and that functional can close a real gap."]}}